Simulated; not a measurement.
{"formula": "MgRuSn2", "space_group": "Cmcm", "property": "plasma frequency and Fermi velocity", "method": {"name": "r²SCAN", "program": "The DFT code and BoltzTraP2 26.3.1", "known_error": "In our tests on 28 metals, its plasma frequencies missed the measured ones by 13% in the median and were mostly too high, most of all in the magnets Fe and FeSn, at 1.7 and 2.6 times the measured."}, "notes": ["BoltzTraP2 interpolated the bands from 780 irreducible k-points. The sums over the Fermi surface are at 300 K, without spin–orbit coupling. The plasma frequency is Drude's, unscreened. All electrons are taken to have one mean free path λ, which isn't calculated. Correlations that make electrons heavier are left out.", "These are the figures of the magnetic order that is given, and can change much with that order."], "caution": "The crystal's structure or ground state is in some doubt; see the notes after the results.", "values": {"plasma_frequency_eV": 2.83, "rms_fermi_velocity_1e5_m_per_s": 5.06, "resistivity_times_mean_free_path_1e-16_ohm_m2": 33.2, "lowest_plasma_frequency_eV": 2.46, "highest_plasma_frequency_eV": 3.16, "resistivity_times_mean_free_path_along_best_axis_1e-16_ohm_m2": 27.0, "resistivity_times_mean_free_path_along_worst_axis_1e-16_ohm_m2": 38.7}, "structure": {"cell": {"a": 3.583, "b": 10.439, "c": 8.488}, "sites": [["Mg", "4c", 0, 0.0563, 0.25], ["Ru", "4c", 0, 0.7728, 0.25], ["Sn", "8f", 0, 0.3628, 0.0382]], "relaxed_in": "r²SCAN", "starting_structure": "a calculated one from the Alexandria database"}, "ground_state": {"method": "r²SCAN", "program": "dft", "energy_above_hull_meV_per_atom": 16, "magnetic_order": "antiferromagnetic"}, "notes_on_the_results": {"notes": ["The plasma frequency is 3.16 eV along c, 2.82 along b and 2.46 along a, with a root mean square of 2.83. On their own k-mesh, these sums have 0.24 states per eV and atom at the Fermi level.", "The resistivity times λ is 27.0 × 10⁻¹⁶ Ω m² along c, 36.4 along a and 38.7 along b, with a harmonic mean of 33.2.", "The remaining notes are on the crystal's structure and ground state.", "Only some starts reach its moments, and DFT often gives such a metal moments that the real one lacks, so this one's may not be real."]}, "run_times": {"this_property": ["r²SCAN single point with band energies, 8 runs (16 atoms, 288 k-points, spin-polarised): from 32 s (bands at 56 k-points) to 71 s (bands at 390 k-points) on 16 vCPUs (AMD EPYC), summing to 7.7 min.", "BoltzTraP2, band interpolation and Boltzmann transport, 4 runs (16 atoms, 16 bands): from 5 s (56 irreducible k-points) to 9 s (780 irreducible k-points) on 4 vCPUs (Intel Xeon), summing to 27 s.", "Together these used 2.1 vCPU-hours."]}}